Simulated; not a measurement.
{"formula": "BaRh2Zn2", "space_group": "I4/mmm", "property": "orbital make-up of the electronic states", "method": {"name": "r²SCAN, with Löwdin's projections of the states", "program": "our DFT code", "known_error": "In our tests on 61 crystals, our DFT code and VASP agreed within 0.05 eV on a centre and 1 point on a share nine times in ten, but another choice of orbitals often changes a share by 10 to 60% of itself, and typically moves a centre by 0.1 eV, or by 0.3 for an early metal's d and 0.7 for a metal's p."}, "notes": ["Our DFT code projects the states on free atoms' orbitals, made orthogonal by Löwdin's method, and our own script averages over energy, so counts and shares are approximate.", "A shell's centre is the mean energy of the middle 80% of its filled states, over all its element's atoms, and its marks are the means around their 10% and 90% points. Its count includes its share of the bonds, so a formally empty shell has one too.", "In our tests against measurement (in arXiv:1505.05245 and arXiv:2007.11150), r²SCAN put the d states of Zn and Cd 1.6 to 3.2 eV too high.", "Energies are from the Fermi level, and states are counted down to −12 eV, or −17 for Ba 5p and Zn 3d. A shell may have gaps between its marks, so its centre is a mean and needn't be a level. Weight in a distant band can pull a mark far out, and the centre too.", "Densities of states are of both spins, and are converged to about 5%, except beside narrow peaks and in dips. Those at the Fermi level are averaged over about 0.1 eV, so beside a steep edge they take in its tail.", "The rest of the states lies in shells that aren't named, such as most elements' outer s, or in no orbital, as between the atoms. Most metals' empty p shells aren't projected on, so their neighbours' counts and shares take in part of that weight.", "The empty d shell of Ba is projected on for the shares, and not for the counts.", "The d shell of Ba is wide enough to take in part of the neighbours' states, so its weight at the Fermi level can be too high.", "These states are calculated without spin–orbit coupling, which would split Ba 5p."], "values": {"filled_shells": {"Ba 5p": {"electrons_per_atom": 6.0, "centre_eV": -12.92, "lower_mark_eV": -13.1, "upper_mark_eV": -12.3}, "Rh 4d": {"electrons_per_atom": 8.9, "centre_eV": -1.54, "lower_mark_eV": -3.3, "upper_mark_eV": -0.6}, "Zn 3d": {"electrons_per_atom": 10.0, "centre_eV": -6.78, "lower_mark_eV": -6.9, "upper_mark_eV": -6.6}}, "states_at_the_fermi_level_per_eV_per_atom": 0.35, "mean_states_per_eV_per_atom_in_ranges_from_the_fermi_level": {"−1.5 to 0 eV": 1.39, "−0.3 to 0 eV": 0.47, "0 to 0.3 eV": 0.3, "0 to 1.5 eV": 0.34}, "shares_at_the_fermi_level_percent": {"Rh 4d": 50, "Ba 5d": 16, "Zn 3d": 1, "the rest": 33}, "states_at_the_fermi_level_per_eV_per_atom_of_its_element": {"Ba 5d": 0.28, "Rh 4d": 0.43, "Zn 3d": 0.008}}, "structure": {"cell": {"a": 4.53, "c": 9.906}, "sites": [["Ba", "2a", 0, 0, 0], ["Rh", "4d", 0, 0.5, 0.25], ["Zn", "4e", 0, 0, 0.3545]], "relaxed_in": "r²SCAN", "starting_structure": "a calculated one from the Alexandria database"}, "ground_state": {"method": "r²SCAN", "program": "our DFT code", "energy_above_hull_meV_per_atom": 99, "magnetic_order": "none"}, "notes_on_the_results": {"notes": ["Within 1.5 eV of the Fermi level the density of states, per eV and atom and averaged over about 0.1 eV, is highest (2.10) at the lower end of that range. Within 1.5 eV of the Fermi level it is lowest (0.25) at +1.25 eV."]}, "run_times": {"this_property": ["Our DFT code, r²SCAN single point with density of states, 2 runs (5 atoms, 9×9×9 k-mesh, 16×16×16 k-mesh for the density of states): 37 to 40 s each on 4 vCPUs (Intel Xeon).", "Of these, the runs added for the analysis of the shells (methods run: r²SCAN) used 2.7 vCPU-minutes.", "Of these, the runs added for the analysis of the Fermi level (methods run: r²SCAN) used 2.5 vCPU-minutes.", "A calculation may also rest on runs that weren't added for it."]}}